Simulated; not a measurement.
{"formula": "CaCdI4", "space_group": "C2/m", "property": "effective masses", "method": {"name": "r²SCAN+rVV10 without spin–orbit coupling or phonons, as the bare bands' conductivity masses, averaged over each edge's carriers at 300 K", "program": "The DFT code and BoltzTraP2 26.3.1", "known_error": "In our tests against HSE06 with spin–orbit coupling, r²SCAN's mean masses were 8% off for the electrons of 12 semiconductors and 13% off for the holes of nine, which were mostly too light."}, "notes": ["The layers lie in the bc plane.", "A carrier's mass is the harmonic mean over directions.", "The distance to the next band is the least at one k-point, among the states within 0.1 eV of the edge.", "Spin–orbit coupling on its heavy atoms can change the masses markedly.", "Coordinates of k are in the reciprocal axes of the conventional cell.", "The remaining notes are on the crystal's structure and ground state.", "The gap of a halide in r²SCAN+rVV10 is typically 25 to 35% too narrow, by our tests.", "With spin–orbit coupling a gap in r²SCAN+rVV10 is usually too narrow, so it needn't be nearer the real one than the gap without."], "caution": "Some of these results are doubtful; see the notes after them.", "structure": {"cell": {"a": 15.834, "b": 4.347, "c": 7.547, "beta": 118.46}, "sites": [["Ca", "2a", 0, 0, 0], ["Cd", "2d", 0, 0.5, 0.5], ["I", "4i", 0.125, 0, 0.469], ["I", "4i", 0.3731, 0, 0.05]], "relaxed_in": "r²SCAN+rVV10", "starting_structure": "a calculated one from the Alexandria database"}, "values": {"electron_mass_mₑ": 0.62, "electron_masses_by_direction_mₑ": {"at 6° from c": 0.4, "along b": 0.55, "at 6° from the normal to the bc plane": 2.1}, "electron_mass_within_layers_mₑ": 0.46, "electron_density_of_states_mass_mₑ": 1.2, "effective_density_of_conduction_states_at_300_K_per_cm3": 3.4e+19, "conduction_bottom_at": "near k = (1, 0.47, −0.5)", "distance_to_the_next_conduction_band_eV": 1.54, "hole_mass_mₑ": 1.5, "hole_masses_by_direction_mₑ": {"normal to the bc plane": 0.68, "along b": 3.4, "along c": 3.8}, "hole_mass_within_layers_mₑ": 3.6, "hole_density_of_states_mass_mₑ": 2.6, "effective_density_of_valence_states_at_300_K_per_cm3": 1.1e+20, "valence_top_at": "Γ", "distance_to_the_next_valence_band_eV": 0.01}, "ground_state": {"method": "r²SCAN+rVV10", "program": "dft", "energy_above_hull_meV_per_atom": 13, "magnetic_order": "none"}, "notes_on_the_results": {"notes": ["HSE06 puts the conduction bottom at Γ, so the electrons' masses may differ from these."]}, "run_times": {"this_property": ["r²SCAN+rVV10 single point with band energies, 3 runs (6 atoms, 48 k-points): from 9 s (bands at 1 k-point) to 22 s (bands at 72 k-points) on 4 vCPUs (Intel Xeon), summing to 47 s.", "r²SCAN+rVV10 single point with band energies, 4 runs (6 atoms, 48 k-points): from 7 s (bands at 249 k-points) to 17 s (bands at 320 k-points) on 16 vCPUs, summing to 45 s.", "BoltzTraP2, band interpolation and Boltzmann transport (6 atoms, 6 bands, 608 irreducible k-points): 27 s on 4 vCPUs (Intel Xeon).", "Together these used 17 vCPU-minutes."]}}